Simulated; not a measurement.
{"formula": "TaPt3", "space_group": "Pmmn", "property": "surface energy and work function", "of": {"face": "(0 0 1)", "termination": "2 Pt, with TaPt at 0.86 Å beneath it as cut"}, "method": {"name": "r²SCAN on a slab", "program": "dft", "known_error": "In our r²SCAN tests, work functions were 0.2 eV too low on average and up to 0.7 (37 faces of 16 crystals), and five elements' mean surface energies within 21% of measurement; compounds' are untested."}, "notes": ["The surface stress is rough: in our test on one face of a metal, it went from 0.8 to 1.9 N/m with the mesh and the thickness.", "The cut breaks 31.4 Pt–Pt (2.81 to 2.85 Å) and 15.7 Ta–Pt (2.84 Å) bonds per nm², for the two new faces together.", "The slab is bare and stoichiometric. A learned potential (PET-OMat) chose its cut and starting positions, from which r²SCAN relaxed it. A reconstruction may have been missed, and no other thickness was tried.", "The values leave out spin–orbit coupling."], "structure": {"origin_choice": 2, "cell": {"a": 4.583, "b": 5.56, "c": 4.895}, "sites": [["Ta", "2a", 0.25, 0.25, 0.1596], ["Pt", "2b", 0.25, 0.75, 0.158], ["Pt", "4e", 0.25, -0.0001, 0.6657]], "relaxed_in": "r²SCAN", "starting_structure": "a measured one from the Crystallography Open Database", "slab": {"atoms": 24, "thickness_A": 14.7, "surface_cell": {"a": 4.58, "b": 5.56, "gamma": 90.0}}}, "values": {"surface_energy_J_per_m2": 1.95, "work_function_eV": 5.24, "tensile_surface_stress_averaged_over_directions_N_per_m": 2.9, "outer_atoms_move_out_from_slab_middle_A": {"Pt": -0.1}}, "ground_state": {"method": "r²SCAN", "program": "dft", "energy_above_hull_meV_per_atom": 0, "magnetic_order": "none"}, "run_times": {"this_property": ["The learned potential PET-OMat, screening and relaxations of candidate slabs, 3 runs (at most 112 atoms): from 17 s (1 face) to 70 s (12 faces) on 16 vCPUs, summing to 2.0 min.", "r²SCAN relaxation in a fixed cell, 5 runs (cell with vacuum): from 79 s (24 atoms, 56 k-points, 4 steps) to 18 min (48 atoms, 32 k-points, 5 steps) on 16 vCPUs (AMD EPYC), summing to 36 min.", "r²SCAN single point, 9 runs: from 14 s (8 atoms, 12×12×12 k-mesh) to 5.3 min (48 atoms, 72 k-points, cell with vacuum) on 16 vCPUs, summing to 14 min.", "Together these used 14 vCPU-hours.", "These runs were for 5 cuts of its faces together."]}}